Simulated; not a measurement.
{"formula": "EuAcAl3O7", "space_group": "P2_1", "property": "Mössbauer parameters", "of": {"nucleus": "151Eu"}, "method": {"name": "r²SCAN", "program": "dft", "known_error": "In our tests its isomer shifts missed 26 measured ones by 1.3 mm/s on average, of a range of 14."}, "notes": ["The parameters are for atoms at rest. Velocities are for the γ ray of 21.54 keV. The coupling is eQVzz, for the ground level's tabulated quadrupole moment Q of +903 mb (Stone, IAEA, INDC(NDS)-0833, 2021).", "The isomer shift is against EuF₃, from the density at the nucleus by a straight line that is fitted to the measured shifts of 26 sites. It spreads the shifts of Eu(II) about half as widely again as they are measured. For Eu(III) it has held only in oxides and a fluoride. Beside Cl and Br, r²SCAN left that ion partly divalent, and its shift 4 mm/s too low. We haven't compared this nucleus's calculated couplings with measured ones.", "Spin–orbit coupling is left out, which can move the gradients at and beside Eu. In our tests it moved some heavy elements' by next to nothing, and Bi's in Bi₂Se₃ by over half.", "The gradients are those of the magnetic state, whose order, uneven filling of the orbitals or slight distortion can give a site a gradient or an asymmetry that the structure's symmetry forbids.", "The line was fitted to shifts from −13.6 to +0.8 mm/s, so one outside that range may be further off.", "The remaining notes are on the crystal's structure and ground state.", "r²SCAN can make the volume of a compound of divalent Eu 5% too small.", "r²SCAN puts europium's filled 4f states too high, so the real gap may be much wider than r²SCAN's.", "r²SCAN can choose the wrong magnetic order, or give one to a crystal that really has none."], "caution": "The crystal's structure or ground state is in some doubt; see the notes after the results.", "structure": {"cell": {"a": 5.302, "b": 7.955, "c": 7.944, "beta": 90.35}, "sites": [["Eu", "2a", 0.0132, 0, 0.4185], ["Al", "2a", 0.4628, 0.4797, 0.8874], ["Al", "2a", 0.4653, 0.1943, 0.6025], ["Al", "2a", 0.4998, 0.3368, 0.2458], ["Ac", "2a", 0.0055, 0.6751, 0.0943], ["O", "2a", 0.2078, 0.6925, 0.3863], ["O", "2a", 0.2103, 0.9738, 0.1045], ["O", "2a", 0.3099, 0.4155, 0.0775], ["O", "2a", 0.3171, 0.675, 0.8451], ["O", "2a", 0.3177, 0.0058, 0.6746], ["O", "2a", 0.3235, 0.2444, 0.4078], ["O", "2a", 0.332, 0.342, 0.7405]], "relaxed_in": "r²SCAN", "starting_structure": "a guess, made by putting other elements into another crystal's structure, and relaxing or resizing it with learned potentials"}, "values": {"sites": {"Eu": {"isomer_shift_mm_per_s": -13.8, "quadrupole_coupling_mm_per_s": -19.44, "Vzz_1e21_V_per_m2": -15.5, "asymmetry": 0.59, "Vzz_axis": "at 40° to its shortest bond (to O)"}}}, "ground_state": {"method": "r²SCAN", "program": "dft", "energy_above_hull_meV_per_atom": 0, "magnetic_order": "ferromagnetic", "kind_of_order_is_decided_in_this_method": false}, "notes_on_the_results": {"notes": ["No hyperfine field is given, since in our tests at Eu and Gd its contact part was 3 to 8 times the whole measured field.", "The remaining notes are on the crystal's structure and ground state.", "The magnetic order is undecided, since the lowest states are too close to rank with confidence."]}, "run_times": {"this_property": ["r²SCAN single point with electric field gradients, 2 runs (24 atoms, spin-polarised): 3.5 min (280 k-points) and 8.1 min (540 k-points) on 16 vCPUs (Intel Xeon)."]}}